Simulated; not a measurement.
{"formula": "LaRu3Si2", "space_group": "P6/mmm", "property": "surface energy and work function", "of": {"face": "(0 0 0 1)", "termination": "half a plane of LaSi2, with 3 Ru at 1.64 Å beneath it as cut"}, "method": {"name": "r²SCAN on a slab", "program": "dft", "known_error": "In our r²SCAN tests, work functions were 0.2 eV too low on average and up to 0.7 (37 faces of 16 crystals), and five elements' mean surface energies within 21% of measurement; compounds' are untested."}, "notes": ["The surface stress is rough: in our test on one face of a metal, it went from 0.8 to 1.9 N/m with the mesh and the thickness.", "The cut leaves half of one plane on each side, and a face that ends in a whole plane can have very different values.", "The cut breaks 19.7 La–Ru (3.39 Å), 19.7 Ru–Si (2.37 Å), 6.6 La–Si (3.43 Å) and 3.3 La–La (3.28 Å) bonds per nm², for the two new faces together.", "The slab is bare and stoichiometric. A learned potential (PET-OMat) chose its cut and starting positions, from which r²SCAN relaxed it. A reconstruction may have been missed, and no other thickness was tried."], "structure": {"cell": {"a": 5.936, "c": 3.277}, "sites": [["La", "1a", 0, 0, 0], ["Ru", "3g", 0.5, 0, 0.5], ["Si", "2c", "1/3", "2/3", 0]], "relaxed_in": "r²SCAN", "starting_structure": "a calculated one from the Materials Project", "slab": {"atoms": 60, "thickness_A": 16.4, "surface_cell": {"a": 5.94, "b": 10.28, "gamma": 90.0}}}, "values": {"surface_energy_J_per_m2": 2.29, "work_function_eV": 3.42, "tensile_surface_stress_averaged_over_directions_N_per_m": 1.4, "outer_atoms_move_out_from_slab_middle_A": {"La": -0.09, "Si": -0.16}}, "ground_state": {"method": "r²SCAN", "program": "dft", "energy_above_hull_meV_per_atom": 94, "magnetic_order": "none"}, "notes_on_the_results": {"notes": ["Another cut of this face gives 2.4 J/m², as the mean of its two sides.", "Another cut of this face gives 2.24 J/m²."]}, "run_times": {"this_property": ["The learned potential PET-OMat, first guess at the structure, which DFT may not use (6 atoms): 13 s on 4 vCPUs (AMD EPYC).", "The learned potential PET-OMat, screening and relaxations of candidate slabs, 3 runs (at most 112 atoms): from 49 s (1 face) to 4.8 min (11 faces) on 16 vCPUs (AMD EPYC), summing to 6.7 min.", "r²SCAN relaxation in a fixed cell, 7 runs (cell with vacuum): from 26 s (30 atoms, 49 k-points, 5 steps) to 2.9 min (60 atoms, 18 k-points, 11 steps) on 16 vCPUs (AMD EPYC), summing to 10 min.", "r²SCAN single point, 10 runs: from 20 s (12 atoms, 1,200 k-points) to 2.1 min (60 atoms, 60 k-points, cell with vacuum) on 16 vCPUs (AMD EPYC), summing to 9.4 min.", "r²SCAN single point, 3 runs (6 atoms): from 16 s (2,000 k-points) to 46 s (1,920 k-points) on 4 vCPUs (AMD EPYC), summing to 1.8 min.", "Together these used 7.1 vCPU-hours.", "These runs were for 7 cuts of its faces together."]}}